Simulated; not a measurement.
{"property": "core-level binding energies and their shifts (XPS)", "surface": "bare MgO(100)", "species": "SiMe3(NHSiMe3) (hexamethyldisilazane), adsorbed whole. No atom of it is within bonding distance of the surface, and it has no ordinary hydrogen bond.", "structure_from": "r²SCAN+rVV10 in our DFT code relaxed it, after a search with a learned potential. It's the lowest structure found in which the adsorbate stays whole, and its reactions, which may lead lower, weren't searched for. In that functional it lies at -0.73 eV from the clean slab and the free adsorbate.", "series": ["Core levels after adsorption of trimethylsilyl compounds, Me3SiX, on bare MgO(100), changing the group X", "Core levels after adsorption of SiMe3(NHSiMe3) on bare oxides, changing the oxide"], "slab": "The slab was cut from the bulk crystal, with 3 planes, of which the lowest is held. Its back is bare and relaxed. Here its cell has 48 Mg, 48 O, 2 Si, 6 C, 19 H and N in all, on 1.41 nm², which makes 0.71 of the added species per nm².", "definition": "A binding energy is the energy that takes one electron out of that atom's core shell, with the other electrons relaxed and the nuclei held, as in the main line of an X-ray photoelectron spectrum (XPS). It counts from the clean face's vacuum level, with the substrate's own lines held where they are on the clean face, as spectra are aligned in practice. A measured spectrum counts from the sample's Fermi level, and so lies several eV lower, so it's the distances between the lines here, the substrate's included, that compare with one. A shift is this line less the other, so that a positive one is a higher binding energy. Its initial-state part is the change in the depth of the shell's Kohn–Sham level without a hole, and its final-state part is the rest, which is negative where the hole is better screened. Satellites, multiplets and vibrations are left out.", "method": "Plane-wave PAW DFT in VASP 6.6.1, in r²SCAN, HSE06 and PBEsol, all on that one structure, with a cutoff of 450 eV, real-space projectors, Gaussian smearing of 0.05 eV, the Γ point, and the Coulomb kernel cut off across the vacuum. The PAW files are Mg_GW, O, Si_GW, C, H and N_GW. Each energy is the difference of two self-consistent total energies, with and without the hole (ΔSCF). The hole is spherical and has no spin, and the rest of the core is frozen. The runs have no spin. The electron leaves the slab. Our own classical correction turns the thin slab, with a hole in every cell, into a thick solid with one hole. It treats the hole as a charge in a layered dielectric (after Komsa and Pasquarello, Phys. Rev. Lett. 110, 095505, 2013), whose permittivity is the slab's own answer to a field in r²SCAN. With a hole the bands' fillings are held, with few or no empty bands, so VASP's warnings of too few bands and of their order are expected. The energy is minimised until a step gains under 3 meV, or for at most 16 steps (twice, if those still gain over 30), in PBEsol from the ground state's orbitals, and then in each other functional from the last one's. That aims at the state which grows out of the ground state, though where the hole pulls an empty level down, electrons can drift into it. Charges are Bader's, from critic2, and count the hole's own. They're only a rough guide to a shift, since a hole makes its atom's basin swell, and the border between two atoms of one element moves easily. So a species' gain of Bader electrons overstates what the hole draws from the slab, most of all where its atom is bonded to the surface. A bond here is a distance within about 0.4 Å of the sum of two covalent radii.", "scale": "The calculation gives only differences, so each functional is made to match one measured line of each element, which no shift depends on: Si 2p3/2 at 107.1 eV in SiH4 gas (our estimate from the 107.3 eV that Ozaki et al., 2016 give for Si 2p, which we take for the doublet's centre); N 1s at 405.52 eV in NH3 gas (as given by Jana and Herbert, 2023); C 1s at 290.84 eV in CH4 gas (as given by Wang and Chong, 2025); Mg 2p3/2 at 49.5 eV from the Fermi level in magnesium (as given by the X-Ray Data Booklet), with HSE06 made to match r²SCAN on MgCp2 gas instead; O 1s at 539.9 eV in H2O gas (as given by Ozaki et al., 2016). ", "known_errors": "Our lab check was on OH, water and small molecules on oxides, half of them on TiO₂. r²SCAN missed 14 measured shifts between two lines of one element in one sample by 0.30 eV on average, or 11% of their mean size (HSE06 by 0.31 eV and PBEsol by 0.29 eV), and by 1.1 at most, and had the right sign in 14 of the 14 of 0.2 eV or more. It missed 4 distances between lines of unlike elements by 0.34 eV on average, or 0.16% (HSE06 by 0.26 eV and PBEsol by 0.53 eV), and by 0.5 at most. That met our own marks. It had no case like this one, with such a species on this sort of substrate, so these values' errors may be larger. The scale of Mg is set in a metallic crystal, and carries over to other materials less well. On such scales r²SCAN's binding energies of gases were off from measurements by -0.1 to +0.1 eV for Sn, -1.2 to -0.3 eV for Ti, -1.1 to -0.3 eV for Cr, +0.3 to +0.4 eV for Fe and +0.2 to +0.9 eV for Co (at most 0.3%), and no other element was tested. A distance between such a line and another element's has that error too, and shifts between like compounds should be surer. On the molecules by which we chose the PAW files, r²SCAN's shifts differed on average from those of all-electron PySCF, whose whole core relaxes, by 0.18 eV for Si (7%; 6 molecules; 0.11 eV in the final-state part alone), 0.04 eV for N (1%; 8 molecules; 0.02 eV in the final-state part alone), 0.05 eV for C (1%; 10 molecules; 0.03 eV in the final-state part alone), 0.29 eV for Mg (12%; 4 molecules; 0.07 eV in the final-state part alone) and 0.03 eV for O (2%; 8 molecules; 0.05 eV in the final-state part alone). In tests on a few insulators and semiconductors, a line moved by 0.03 eV on average and 0.16 at most with the holes twice as far apart, at the same coverage (21 holes, in PBEsol); by 0.03 eV on average and 0.10 at most with a thicker slab (9 holes, in PBEsol); by 0.01 eV on average and 0.08 at most with a finer k-mesh (15 holes, in PBEsol); by 0.03 eV on average and 0.13 at most with a cutoff of 600 eV and exact projectors (9 holes, in r²SCAN). Between our thin slabs of one compound, the distance of the substrate's own lines from each other varies by up to about 0.4 eV (0.7 in SrTiO₃). No shift of a surface species from a free molecule was checked against measurements, and such a one also has the error of the face's vacuum level. The lines are for this coverage, and include the field of the species in the other cells. In three PBEsol tests outside metals, a quarter of the coverage moved a line by 0.14 to 0.37 eV, or 14 to 27% of the species' change to the vacuum level. A line also depends on its structure: bonds 0.02 Å shorter moved one molecule's Hf 4f by 0.22 eV.", "substrate": {"about": "Its own lines are of a hole on one atom near the clean slab's middle, which is only 2 Å under its outermost atoms, moved by their initial-state shifts to the mean of that element's atoms there.", "binding_energy_eV": {"Mg 2p3/2": {"r²SCAN": 53.14, "HSE06": 53.14, "PBEsol": 53.01}, "O 1s": {"r²SCAN": 533.87, "HSE06": 533.69, "PBEsol": 534.04}}, "electronic_permittivity_in_the_slab's_middle_in_r²SCAN": 3.1, "change_of_the_vacuum_level_from_the_clean_face's_in_r²SCAN_eV": -0.28}, "lines": [{"line": "Si 2p3/2", "atom": "Si1", "which_is": "Si in SiMe3(NHSiMe3) (which has no bond to the surface), bonded to N and 3 C", "atoms_like_it_with_itself": 2, "bond_lengths_ang": {"N": [1.74], "C": [1.87, 1.87, 1.87]}, "height_over_the_clean_face's_outermost_heavy_atom_ang": 4.1, "binding_energy_eV": {"r²SCAN": 105.43, "HSE06": 105.42, "PBEsol": 105.37}, "shifts": [{"from": "free SiMe3(NHSiMe3)'s Si bonded to N and 3 C", "eV": {"r²SCAN": -0.46, "HSE06": -0.49, "PBEsol": -0.52}, "initial-state_part_in_r²SCAN_eV": 0.3, "final-state_part_in_r²SCAN_eV": -0.76}], "in_r²SCAN": {"bader_charge_without_and_with_the_hole_e": [2.87, 2.15], "species'_gain_of_bader_electrons_with_the_hole": 0.08, "correction_for_the_hole's_images_already_included_eV": 2.47}}, {"line": "N 1s", "atom": "N2", "which_is": "N in SiMe3(NHSiMe3) (which has no bond to the surface), bonded to H and 2 Si", "atoms_like_it_with_itself": 1, "bond_lengths_ang": {"H": [1.01], "Si": [1.74, 1.74]}, "height_over_the_clean_face's_outermost_heavy_atom_ang": 4.8, "binding_energy_eV": {"r²SCAN": 402.7, "HSE06": 402.7, "PBEsol": 402.73}, "shifts": [{"from": "free SiMe3(NHSiMe3)'s N bonded to H and 2 Si", "eV": {"r²SCAN": -0.41, "HSE06": -0.42, "PBEsol": -0.46}, "initial-state_part_in_r²SCAN_eV": 0.28, "final-state_part_in_r²SCAN_eV": -0.69}], "in_r²SCAN": {"bader_charge_without_and_with_the_hole_e": [-1.99, -1.56], "species'_gain_of_bader_electrons_with_the_hole": 0.08, "correction_for_the_hole's_images_already_included_eV": 2.52}}, {"line": "C 1s", "atom": "C3", "which_is": "C in SiMe3(NHSiMe3) (which has no bond to the surface), bonded to 3 H and Si", "atoms_like_it_with_itself": 6, "bond_lengths_ang": {"H": [1.09, 1.1, 1.1], "Si": [1.87]}, "height_over_the_clean_face's_outermost_heavy_atom_ang": 3.1, "binding_energy_eV": {"r²SCAN": 288.83, "HSE06": 288.84, "PBEsol": 288.81}, "shifts": [{"from": "free SiMe3(NHSiMe3)'s C bonded to 3 H and Si", "eV": {"r²SCAN": -0.76, "HSE06": -0.77, "PBEsol": -0.82}, "initial-state_part_in_r²SCAN_eV": 0.23, "final-state_part_in_r²SCAN_eV": -0.99}], "in_r²SCAN": {"bader_charge_without_and_with_the_hole_e": [-0.68, -1.4], "species'_gain_of_bader_electrons_with_the_hole": 0.09, "range_of_the_like_atoms'_initial-state_shifts_from_this_one_eV": [0.0, 0.08], "correction_for_the_hole's_images_already_included_eV": 2.37}}], "agreement_of_the_functionals": {"shifts_whose_sign_they_agree_on": 3, "shifts_whose_sign_they_disagree_on": 0, "their_mean_span": "0.06 eV, or 11% of the shifts' mean size"}, "structure": {"about": "In Å, with z along the outward normal. The atoms with lines are numbered, and the rest of the species and the slab's nearest atoms follow.", "cell_ang": [[11.866, 0.0, 0.0], [0.0, 11.866, 0.0], [0.0, 0.0, 21.0]], "atoms": ["Si1 0.00 0.00 0.00", "N2 -1.14 -1.12 0.68", "C3 -3.53 -1.36 -1.07", "Si -2.27 -2.25 -0.01", "C -1.37 -3.54 -1.04", "H -0.70 -4.13 -0.41", "H -2.08 -4.22 -1.52", "H -0.76 -3.07 -1.81", "C -3.14 -3.09 1.41", "H -2.44 -3.63 2.05", "H -3.87 -3.81 1.04", "H -3.68 -2.37 2.03", "H -3.05 -0.76 -1.85", "H -4.13 -0.68 -0.46", "H -4.21 -2.07 -1.55", "C 0.85 0.85 1.43", "C 1.28 -0.90 -1.03", "C -0.87 1.28 -1.05", "H 0.14 1.40 2.05", "H 1.59 1.58 1.07", "H 1.38 0.14 2.06", "H 1.87 -1.58 -0.42", "H 0.81 -1.50 -1.82", "H 1.97 -0.19 -1.51", "H -0.15 1.96 -1.53", "H -1.55 1.89 -0.44", "H -1.48 0.81 -1.83", "H -1.15 -1.11 1.69", "Mg -4.07 -1.14 -4.15", "Mg -1.10 1.83 -4.15", "O -2.58 0.34 -4.12", "Mg -1.10 -4.11 -4.15", "Mg 1.87 -1.14 -4.15", "O 0.38 -2.62 -4.12", "O -5.55 -2.63 -4.12", "O 0.39 3.31 -4.12", "O -2.59 -5.59 -4.12", "O -2.58 -2.62 -4.14", "O 0.38 0.34 -4.14", "O 3.35 0.35 -4.12", "Mg -1.10 -1.14 -4.19", "Mg -4.07 -4.11 -4.18", "Mg 1.87 1.83 -4.17", "O -5.55 0.35 -4.12", "O -2.58 3.31 -4.12"]}, "run_times": ["the ground state of a slab in VASP, in PBEsol and then r²SCAN and then HSE06, with its answer to a field (124 atoms): 1,008 s on 16 vCPUs (AMD EPYC).", "a core hole of a slab in VASP, in PBEsol and then r²SCAN and then HSE06, 3 runs (124 atoms): 341 to 516 s each on 16 vCPUs (AMD EPYC, Intel Xeon)."]}